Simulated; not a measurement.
{"formula": "LaNiAs2", "space_group": "Cmcm", "property": "electric field gradients and quadrupole couplings", "method": {"name": "r²SCAN", "program": "our DFT code", "known_error": "In our tests on 74 crystals, 83 quadrupole couplings of various elements lay typically 10% from the measured ones, and within 25% four times in five, though small ones can be far off."}, "notes": ["The gradients are for atoms at rest. Vzz is the tensor's principal value of largest size. A coupling is the size of eQVzz/h, for the isotope's tabulated quadrupole moment Q (Stone, IAEA, INDC(NDS)-0833, 2021). A site's number counts its element's sites in the structure's order.", "The gradient at Ni is less sure than the known error says. In our repeats of gradients over 0.3 × 10²¹ V/m² that passed our other checks, our DFT code's and VASP's sizes differed by over a quarter at 17 of 48 sites of Ni and 12 of 44 of Ir, against 4% of all others."], "caution": "Some of these results are doubtful; see the notes after them.", "values": {"sites": {"La": {"Vzz_1e21_V_per_m2": 5.18, "asymmetry": 0.33, "isotope": "139La", "quadrupole_coupling_size_MHz": 25.8, "highest_NQR_line_MHz": 5.46}, "Ni": {"Vzz_1e21_V_per_m2": 2.22, "asymmetry": 0.35, "isotope": "61Ni", "quadrupole_coupling_size_MHz": 8.7, "highest_NQR_line_MHz": 4.43}, "As1": {"Vzz_1e21_V_per_m2": 23.1, "asymmetry": 0.33, "Vzz_axis": "along c", "isotope": "75As", "quadrupole_coupling_size_MHz": 173, "highest_NQR_line_MHz": 88.2}, "As2": {"Vzz_1e21_V_per_m2": -11.7, "asymmetry": 0.95, "Vzz_axis": "along b", "isotope": "75As", "quadrupole_coupling_size_MHz": 87.8, "highest_NQR_line_MHz": 50.1}}}, "structure": {"cell": {"a": 4.311, "b": 15.936, "c": 4.596}, "sites": [["La", "4c", 0, 0.1078, 0.25], ["Ni", "4c", 0, 0.3122, 0.25], ["As", "4c", 0, 0.4607, 0.25], ["As", "4c", 0, 0.7488, 0.25]], "relaxed_in": "r²SCAN", "starting_structure": "a calculated one from the Alexandria database"}, "ground_state": {"method": "r²SCAN", "program": "our DFT code", "energy_above_hull_meV_per_atom": 56, "magnetic_order": "none"}, "notes_on_the_results": {"notes": ["By Löwdin's projections, As1's p orbital along the axis of Vzz holds 0.98 electrons, and the two across it 1.33 each on average; As2's p orbital along the axis of Vzz holds 1.35 electrons, and the two across it 1.17 each on average. These counts move charge from anions to cations, so they compare only between sites with like neighbours, and to about 0.03 electron. In our tests such counts followed large changes of a gradient, but not always those of about 10%.", "At La and Ni, a coarser mesh of k-points may change the gradient by up to a quarter, or by 0.04 × 10²¹ V/m² where it is small.", "Where the asymmetry is near 1, Vzz's sign and axis say little.", "The remaining notes are on the crystal's structure and ground state.", "Another structure of this formula, one from Alexandria in space group I-4m2, lies 13 meV per atom below the crystal."]}, "run_times": {"this_property": ["Our DFT code, r²SCAN single point with electric field gradients, 2 runs (8 atoms): 27 s (1,120 k-points) and 37 s (2,520 k-points) on 16 vCPUs (Intel Xeon).", "Our DFT code, r²SCAN single point (8 atoms, 576 k-points): 83 s on 4 vCPUs (Intel Xeon).", "Together these used 23 vCPU-minutes."]}}